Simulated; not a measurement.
{"formula": "VI2", "space_group": "R-3m", "property": "band gap", "method": {"name": "HSE06, without phonons or spin–orbit coupling, but for the values that name the coupling", "program": "dft", "known_error": "In our tests on 44 magnetic insulators of 3d metals, HSE06 missed the measured gap, mostly an edge of absorption, by 0.7 eV on average, and was usually too wide."}, "notes": ["Whether the gap is direct is judged in the zone of the magnetic cell, which is 4 times as large as the crystal's primitive cell and folds its bands.", "Excitations within a partly filled d shell can absorb light far below this gap.", "That is with the moments along c, and is only an estimate, since a magnet's band edges may be other states in the two methods.", "The remaining notes are on the crystal's structure and ground state.", "r²SCAN+U+rVV10 can choose the wrong magnetic order, or give one to a crystal that really has none."], "caution": "The crystal's structure or ground state is in some doubt; see the notes after the results.", "values": {"band_gap_eV": 3.68, "gap_type": "indirect", "least_direct_gap_eV": 3.74, "band_gap_with_spin_orbit_eV": 3.64, "sizes_of_the_largest_moments_within_atomic_spheres_μB": {"V": 2.7}}, "structure": {"cell": {"a": 4.083, "c": 40.653}, "sites": [["V", "3a", 0, 0, 0], ["V", "3b", 0, 0, 0.5], ["I", "6c", 0, 0, 0.1268], ["I", "6c", 0, 0, 0.2934]], "relaxed_in": "r²SCAN+U+rVV10 (U = 1 eV on V)", "starting_structure": "a calculated one from the Open Quantum Materials Database"}, "ground_state": {"method": "r²SCAN+U+rVV10", "program": "dft", "energy_above_hull_meV_per_atom": 0, "band_gap_eV": 2.76, "band_gap_with_spin_orbit_eV": 2.72, "magnetic_order": "antiferromagnetic", "kind_of_order_is_decided_in_this_method": false}, "notes_on_the_results": {"notes": ["The gap with spin–orbit coupling is HSE06's, less the 0.04 eV that the coupling takes from the gap in r²SCAN+U+rVV10 on this structure.", "The remaining notes are on the crystal's structure and ground state.", "In its magnetic order, a distortion strains the crystal by up to 0.4% and shifts atoms by up to 0.02 Å, which is averaged out in the structure that is given."]}, "run_times": {"this_property": ["HSE06 single point with band energies (24 atoms, 15 k-points, bands at 10 k-points, spin-polarised): 3.9 min on 32 vCPUs (Intel Xeon)."]}}